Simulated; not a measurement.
{"formula": "PbSF", "space_group": "Cmce", "property": "electric field gradients and quadrupole couplings", "method": {"name": "r²SCAN+rVV10", "program": "our DFT code", "known_error": "In our tests on 74 crystals, 83 quadrupole couplings of various elements lay typically 10% from the measured ones, and within 25% four times in five, though small ones can be far off."}, "notes": ["The gradients are for atoms at rest. Vzz is the tensor's principal value of largest size. A coupling is the size of eQVzz/h, for the isotope's tabulated quadrupole moment Q (Stone, IAEA, INDC(NDS)-0833, 2021).", "Spin–orbit coupling is left out, which can move the gradients at and beside Pb. In our tests it moved some heavy elements' by next to nothing, and Bi's in Bi₂Se₃ by over half.", "We haven't compared a gradient at Pb with measurement, so the known error doesn't cover it.", "The remaining notes are on the crystal's structure and ground state.", "Without spin–orbit coupling, the gap in r²SCAN+rVV10 of a compound of Pb, Bi or Po can be far wider than the real one, as it is in PbTe and Bi₂Te₃.", "With spin–orbit coupling a gap in r²SCAN+rVV10 is usually too narrow, so it needn't be nearer the real one than the gap without."], "caution": "Some of these results are doubtful; see the notes after them.", "values": {"sites": {"Pb": {"Vzz_1e21_V_per_m2": -2.89, "asymmetry": 0.81}, "S": {"Vzz_1e21_V_per_m2": 23.7, "asymmetry": 0.05, "Vzz_axis": "towards a neighbouring S", "isotope": "33S", "quadrupole_coupling_size_MHz": 39.8, "highest_NQR_line_MHz": 19.9}, "F": {"Vzz_1e21_V_per_m2": -0.35, "asymmetry": 0.08}}}, "structure": {"cell": {"a": 13.258, "b": 6.067, "c": 6.041}, "sites": [["Pb", "8d", 0.1446, 0, 0], ["S", "8f", 0, 0.1213, 0.3782], ["F", "8e", 0.25, 0.2593, 0.25]], "relaxed_in": "r²SCAN+rVV10", "starting_structure": "a calculated one from the Alexandria database"}, "ground_state": {"method": "r²SCAN+rVV10", "program": "our DFT code", "energy_above_hull_meV_per_atom": 38, "magnetic_order": "none"}, "repeats": [{"of": "a calculation of field gradients", "report": ["Electric field gradients at S, by VASP in r²SCAN+rVV10, for the crystal at rest. Vzz is the tensor's principal value of largest size, in 10²¹ V/m², and η its asymmetry. C_Q is the size of eQVzz/h, for ³³S, which has spin 3/2 and Q = −69.4 mb. Every atom is held where it was in our DFT code's calculation of the field gradients.", "S: Vzz = +23.3 towards a neighbouring S and η = 0.05, so ³³S has C_Q = 39.1 MHz and its NQR line at 19.6 MHz.", "Among this site's atoms, Vzz lies along 2 different directions.", "Vzz at other sites: Pb −2.25, F −0.36.", "Spin–orbit coupling is left out, which can move the gradients at and beside Pb.", "In our tests in r²SCAN, gradients of over 10²¹ V/m² differed between the two codes by 2.5% in the median, and by 14% or more at one site in ten.", "The number of sites follows from the structure, which the repeat holds, so it isn't checked."]}], "notes_on_the_results": {"notes": ["Among the atoms of S, Vzz lies along 2 different directions.", "By Löwdin's projections, S's p orbital along the axis of Vzz holds 1.06 electrons, and the two across it 1.69 each on average. These counts move charge from anions to cations, so they compare only between sites with like neighbours, and to about 0.03 electron. In our tests such counts followed large changes of a gradient, but not always those of about 10%.", "Where the asymmetry is near 1, Vzz's sign and axis say little."]}, "run_times": {"this_property": ["Our DFT code, r²SCAN+rVV10 single point with electric field gradients (12 atoms, 144 k-points): 27 s on 4 vCPUs (Intel Xeon).", "Our DFT code, r²SCAN+rVV10 single point (12 atoms, 144 k-points): 36 s on 4 vCPUs (Intel Xeon).", "Together these used 4.2 vCPU-minutes."]}}